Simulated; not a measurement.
{"material": "amorphous SiO₂/largely crystalline HfO₂ with an oxide layer of 75% Lu and 25% Sc", "family": "dipole layers between amorphous silica and largely crystalline hafnia", "design": {"dopant": "Sc", "codopant": "Lu", "share": 75}, "added_cations_1e14_per_cm2": {"Lu": 5.44, "Sc": 1.81}, "method": "Learned potentials made this structure. NEP89 quenched the two films, and PET-MAD relaxed them, and then, with every mass set to 25 u, melted the middle of the stack at 5000 K, held it at 3200 K for 4.5 ps, cooled it to 1400 K in 9 ps and then to 100 K, and relaxed it. r²SCAN at 500 eV (PAW, Γ point, dipole correction) then relaxed it for up to 12 steps, towards 0.12 eV/Å. Atoms tagged 0 stayed where the potentials put them, and those tagged 2 moved as one body. The undoped stacks' and crystalline oxides' values were calculated beforehand in the DFT code, with the same PAW files. A threshold shift is the vacuum step of a blank, which is the same stack with a layer of HfO₂, less this stack's.", "check_against_measurements": "This method missed its check: for six elements, differences between mean shifts were 0.32 V off, where 0.25 was allowed and predicting no change gives 0.44. That supports a large change's direction, and not its size. The other quantities are unchecked. No measured shift was compared for Lu. Measured with Sc alone, in other stacks: −0.05 V for a whole film of its oxide, with fixed charge taken out (Adachi et al., ECS Transactions 11(4), 157, 2007).", "limits": "There is no silicon channel, gate metal or fixed charge, and the layer was put at the interface by hand. The potentials have no explicit long-range electrostatics. PET-MAD's energies favour large dipoles more than r²SCAN's do, so it probably exaggerates differences between layers. The slab's free faces can set its gap. The melt's height is fixed by an assumed volume for each oxide, which the added thickness mostly repeats.", "note": "This is one small glass. Its step scatters from glass to glass by 0.6 to 1.2 V, depending on the layer, so only the mean of many is a prediction. A state's shares are as the DFT code divides it among the atoms, and another division would give other shares.", "zero_of_the_shifts": "The blank only adds HfO₂ to HfO₂, which should shift nothing, yet its vacuum step lies 0.26 ± 0.05 V from that of the stack with no layer, for an unknown cause. So the zero of these shifts is unsure by about that much, and those from the blank were mostly more negative than the measured ones. This layer's mean shift is negative from the blank and positive from the stack with no layer, so the calculation doesn't show which way it moves a threshold.", "threshold_shift_of_all_cells_V": {"mean": -0.256, "standard_error": 0.078, "cells": 124, "mean_from_the_stack_with_no_layer": 0.012}, "r2SCAN": {"vacuum_step_hafnia_less_silica_eV": -1.545, "slab_gap_eV": 3.965, "highest_filled_state_shares": {"O": 0.84, "Si": 0.01, "Hf": 0.02, "Sc": 0.02, "Lu": 0.11}, "lowest_empty_state_shares": {"O": 0.42, "Si": 0.0, "Hf": 0.58, "Sc": 0.0, "Lu": 0.0}, "threshold_shift_V": 0.206, "largest_force_left_eV_per_angstrom": 0.11, "dopants": {"Lu": {"effective_coordination_number": 4.99, "oxygen_bond_angstrom": 2.197, "share_of_its_oxygens_on_Si": 0.57, "share_of_its_oxygens_on_Hf": 0.5}, "Sc": {"effective_coordination_number": 4.83, "oxygen_bond_angstrom": 2.082, "share_of_its_oxygens_on_Si": 0.3, "share_of_its_oxygens_on_Hf": 0.6}}, "Si_O_Si_bridges": 39, "oxygens_on_one_Si": 18, "O_O_bonds": 0}, "structure_from_the_learned_potentials": {"cell_angstrom": [10.5, 10.5, 29.0], "elements": "O Si O O O O Si O O O Si O O O Si O O Si O Si O Si O O O Si O Si Si O Si Si O O O O Si O O O O O Si O O O O O Si Si Si Si O O O O O O O O Si O O Si Si Si O O Si O Si O Hf O O O Hf Hf Hf O O O Hf Hf O O O Hf Hf O O Hf O O O O Hf O O Hf Hf Hf O O O O O O Hf O Hf O O O O O Hf O Hf Hf O Hf O Hf O O O O O O Hf O Hf O O O O O Hf Hf O O O O O O O Sc O Lu O O Sc Lu O Lu Lu O O Lu Lu O O O", "tags": "10101111011001011011101010001011110111000010000100101010010000010110110022222221112212211212111112211222112221112121212121212121221122121211121111111111111111111111", "positions_angstrom": [[6.648, 2.466, 10.925], [9.276, 6.598, 8.79], [4.477, 1.275, 10.331], [2.996, 5.014, 5.073], [8.716, 0.812, 10.977], [6.982, 8.382, 11.37], [9.017, 4.289, 15.954], [3.478, 4.805, 15.5], [1.563, 6.036, 6.804], [8.992, 6.717, 10.468], [3.134, 0.511, 9.861], [9.256, 2.443, 7.358], [2.486, 1.594, 8.798], [4.344, 8.669, 11.897], [8.118, 1.306, 7.247], [0.503, 2.003, 11.002], [2.11, 7.59, 12.491], [5.619, 5.34, 8.344], [9.648, 1.959, 13.279], [5.401, 1.578, 11.577], [0.082, 3.952, 15.649], [3.418, 9.474, 7.327], [8.947, 3.195, 9.973], [8.483, 7.932, 8.272], [1.464, 6.063, 20.16], [4.455, 5.193, 5.776], [5.246, 6.572, 5.414], [1.819, 4.564, 6.141], [5.866, 9.11, 12.356], [4.248, 5.209, 7.434], [9.932, 9.193, 13.762], [0.095, 3.364, 10.204], [4.49, 0.829, 14.81], [0.66, 8.535, 14.586], [0.328, 7.123, 8.737], [7.408, 6.121, 12.601], [10.003, 1.128, 11.959], [0.501, 4.679, 11.006], [0.644, 3.569, 8.645], [4.739, 2.2, 7.49], [10.146, 8.079, 6.363], [4.772, 8.794, 6.752], [8.135, 7.352, 11.797], [6.522, 4.073, 7.825], [7.016, 1.912, 6.213], [3.622, 9.763, 8.93], [6.17, 6.789, 7.872], [1.476, 0.891, 14.372], [5.922, 2.996, 6.734], [5.887, 7.631, 6.499], [7.921, 1.926, 10.076], [8.675, 8.676, 6.846], [8.367, 2.875, 15.528], [8.685, 10.321, 6.895], [8.501, 5.58, 15.036], [0.257, 4.085, 6.038], [2.465, 3.141, 6.662], [9.198, 8.008, 12.848], [2.119, 8.528, 7.18], [7.323, 1.287, 8.661], [10.026, 3.853, 7.491], [3.101, 0.407, 6.594], [5.366, 3.873, 5.474], [7.198, 5.406, 14.071], [0.922, 7.451, 7.243], [4.941, 5.108, 16.097], [6.803, 3.945, 13.598], [9.201, 5.213, 7.891], [3.578, 7.182, 11.764], [5.583, 5.23, 9.912], [3.167, 1.871, 7.342], [7.318, 8.254, 6.009], [9.698, 2.446, 22.397], [8.343, 9.45, 23.858], [3.092, 5.946, 23.868], [8.343, 5.945, 23.859], [9.711, 5.945, 22.39], [7.041, 4.193, 23.496], [9.711, 9.447, 22.389], [1.541, 2.244, 16.614], [9.71, 1.146, 17.168], [3.217, 9.117, 15.236], [1.796, 7.695, 23.497], [7.048, 7.696, 23.489], [9.305, 6.078, 20.247], [8.284, 0.71, 21.907], [5.893, 2.448, 23.925], [2.7, 4.492, 19.884], [1.896, 4.434, 16.695], [3.035, 4.188, 21.916], [2.336, 0.008, 11.135], [1.788, 0.698, 23.504], [7.112, 3.003, 19.167], [1.417, 6.309, 16.722], [4.732, 9.16, 17.624], [3.972, 1.454, 17.468], [2.81, 0.745, 15.856], [0.64, 2.446, 23.927], [5.564, 4.194, 22.112], [5.133, 2.803, 18.461], [7.579, 1.141, 19.941], [4.458, 5.946, 22.395], [0.315, 4.193, 22.114], [5.903, 5.951, 23.917], [5.64, 0.941, 19.335], [9.538, 2.106, 20.017], [3.047, 7.698, 21.913], [5.562, 0.7, 22.113], [4.446, 2.447, 22.404], [2.026, 0.561, 19.411], [3.884, 10.462, 18.913], [4.184, 5.979, 20.182], [5.904, 9.444, 23.919], [7.018, 8.373, 16.225], [5.573, 7.698, 22.101], [6.754, 0.558, 16.116], [7.041, 0.699, 23.496], [4.394, 6.04, 12.508], [4.458, 9.448, 22.397], [0.683, 1.602, 18.47], [3.084, 2.449, 23.885], [1.693, 7.945, 20.212], [8.285, 4.187, 21.908], [8.705, 7.91, 19.588], [0.651, 5.95, 23.921], [8.068, 9.982, 19.099], [3.092, 9.449, 23.869], [4.119, 2.894, 20.185], [0.314, 0.7, 22.114], [3.033, 0.71, 21.918], [10.243, 1.75, 15.21], [2.588, 8.057, 18.464], [1.79, 4.193, 23.503], [8.335, 2.448, 23.876], [1.519, 10.105, 17.027], [0.325, 7.697, 22.104], [4.822, 2.601, 12.649], [8.298, 7.698, 21.903], [4.827, 7.475, 18.888], [1.791, 8.263, 16.355], [4.358, 9.06, 20.28], [0.65, 9.443, 23.92], [5.639, 3.656, 16.49], [9.111, 7.809, 17.679], [0.969, 3.648, 18.79], [6.818, 7.27, 19.013], [10.388, 8.963, 20.167], [5.473, 9.536, 15.604], [5.136, 6.179, 17.318], [8.364, 9.896, 16.843], [8.66, 4.846, 17.433], [6.009, 5.899, 15.08], [7.437, 6.741, 17.007], [6.188, 2.203, 14.897], [9.241, 10.219, 14.805], [8.985, 4.166, 19.444], [2.306, 9.692, 13.045], [2.989, 6.758, 10.32], [6.077, 8.762, 13.87], [1.035, 6.636, 10.889], [5.559, 4.494, 11.828], [0.042, 10.116, 12.486], [6.017, 0.221, 12.186], [3.465, 4.19, 18.058]]}, "structure_after_r2SCAN": {"cell_angstrom": [10.5, 10.5, 29.0], "elements": "O Si O O O O Si O O O Si O O O Si O O Si O Si O Si O O O Si O Si Si O Si Si O O O O Si O O O O O Si O O O O O Si Si Si Si O O O O O O O O Si O O Si Si Si O O Si O Si O Hf O O O Hf Hf Hf O O O Hf Hf O O O Hf Hf O O Hf O O O O Hf O O Hf Hf Hf O O O O O O Hf O Hf O O O O O Hf O Hf Hf O Hf O Hf O O O O O O Hf O Hf O O O O O Hf Hf O O O O O O O Sc O Lu O O Sc Lu O Lu Lu O O Lu Lu O O O", "tags": "10101111011001011011101010001011110111000010000100101010010000010110110022222221112212211212111112211222112221112121212121212121221122121211121111111111111111111111", "positions_angstrom": [[6.731, 2.354, 10.969], [9.276, 6.598, 8.79], [4.562, 1.343, 10.193], [2.996, 5.014, 5.073], [8.784, 0.668, 10.88], [7.056, 8.278, 11.212], [9.124, 4.119, 15.722], [3.584, 4.682, 15.29], [1.563, 6.036, 6.804], [9.025, 6.598, 10.428], [3.203, 0.543, 9.84], [9.256, 2.443, 7.358], [2.486, 1.594, 8.798], [4.41, 8.467, 11.665], [8.118, 1.306, 7.247], [0.575, 1.842, 10.834], [2.173, 7.492, 12.367], [5.619, 5.34, 8.344], [9.791, 1.812, 13.13], [5.445, 1.454, 11.501], [0.191, 3.759, 15.437], [3.418, 9.474, 7.327], [8.982, 3.12, 9.996], [8.483, 7.932, 8.272], [1.568, 5.894, 20.018], [4.455, 5.193, 5.776], [5.246, 6.572, 5.414], [1.819, 4.564, 6.141], [5.894, 8.938, 12.179], [4.248, 5.209, 7.434], [10.029, 9.052, 13.612], [0.127, 3.272, 10.191], [4.533, 0.605, 14.659], [0.732, 8.377, 14.443], [0.328, 7.123, 8.737], [7.415, 6.011, 12.467], [10.108, 0.966, 11.817], [0.537, 4.523, 11.084], [0.644, 3.569, 8.645], [4.739, 2.2, 7.49], [10.146, 8.079, 6.363], [4.772, 8.794, 6.752], [8.162, 7.244, 11.717], [6.522, 4.073, 7.825], [7.016, 1.912, 6.213], [3.622, 9.763, 8.93], [6.17, 6.789, 7.872], [1.58, 0.706, 14.274], [5.922, 2.996, 6.734], [5.887, 7.631, 6.499], [7.977, 1.841, 10.074], [8.675, 8.676, 6.846], [8.448, 2.711, 15.331], [8.685, 10.321, 6.895], [8.64, 5.399, 14.78], [0.257, 4.085, 6.038], [2.465, 3.141, 6.662], [9.242, 7.873, 12.755], [2.119, 8.528, 7.18], [7.323, 1.287, 8.661], [10.026, 3.853, 7.491], [3.101, 0.407, 6.594], [5.366, 3.873, 5.474], [7.285, 5.247, 13.903], [0.922, 7.451, 7.243], [5.034, 4.984, 15.916], [6.845, 3.799, 13.45], [9.201, 5.213, 7.891], [3.604, 7.011, 11.631], [5.597, 5.223, 9.911], [3.167, 1.871, 7.342], [7.318, 8.254, 6.009], [9.811, 2.306, 22.181], [8.456, 9.31, 23.641], [3.205, 5.806, 23.651], [8.455, 5.806, 23.642], [9.824, 5.805, 22.174], [7.154, 4.053, 23.28], [9.823, 9.307, 22.172], [1.656, 2.08, 16.48], [9.774, 1.016, 17.003], [3.286, 8.907, 15.156], [1.909, 7.556, 23.281], [7.16, 7.557, 23.272], [9.424, 5.949, 20.027], [8.397, 0.57, 21.691], [6.006, 2.308, 23.709], [2.81, 4.352, 19.672], [2.002, 4.267, 16.477], [3.147, 4.048, 21.7], [2.529, 0.066, 11.187], [1.901, 0.558, 23.288], [7.291, 2.898, 18.924], [1.444, 6.102, 16.531], [4.788, 9.092, 17.495], [4.132, 1.343, 17.294], [2.895, 0.538, 15.776], [0.753, 2.306, 23.71], [5.676, 4.054, 21.896], [5.295, 2.706, 18.262], [7.759, 1.036, 19.717], [4.571, 5.806, 22.178], [0.428, 4.054, 21.898], [6.016, 5.811, 23.701], [5.825, 0.862, 19.168], [9.699, 1.97, 19.842], [3.16, 7.558, 21.696], [5.675, 0.56, 21.896], [4.559, 2.308, 22.187], [2.165, 0.461, 19.202], [4.063, 10.429, 18.817], [4.287, 5.845, 19.971], [6.017, 9.305, 23.702], [7.088, 8.215, 16.061], [5.686, 7.558, 21.884], [6.828, 0.39, 15.938], [7.154, 0.559, 23.28], [4.371, 5.898, 12.466], [4.571, 9.308, 22.18], [0.774, 1.444, 18.29], [3.197, 2.309, 23.669], [1.801, 7.772, 20.008], [8.398, 4.047, 21.692], [8.805, 7.771, 19.375], [0.764, 5.81, 23.705], [8.184, 9.839, 18.912], [3.205, 9.309, 23.652], [4.237, 2.745, 19.97], [0.427, 0.561, 21.897], [3.146, 0.57, 21.702], [10.354, 1.589, 15.054], [2.674, 7.797, 18.246], [1.902, 4.053, 23.287], [8.448, 2.308, 23.66], [1.508, 9.923, 16.884], [0.438, 7.557, 21.888], [4.855, 2.406, 12.632], [8.411, 7.558, 21.687], [4.913, 7.359, 18.683], [1.825, 8.077, 16.229], [4.44, 8.924, 20.088], [0.763, 9.304, 23.704], [5.736, 3.535, 16.304], [9.221, 7.658, 17.473], [1.044, 3.53, 18.59], [6.91, 7.151, 18.816], [10.505, 8.81, 19.954], [5.533, 9.356, 15.45], [5.2, 6.062, 17.13], [8.451, 9.742, 16.653], [8.779, 4.708, 17.191], [6.14, 5.764, 14.941], [7.529, 6.585, 16.832], [6.238, 2.029, 14.721], [9.328, 10.086, 14.633], [9.223, 4.046, 19.179], [2.446, 9.557, 12.984], [2.976, 6.528, 10.223], [6.081, 8.577, 13.692], [1.029, 6.487, 10.868], [5.504, 4.338, 11.765], [0.149, 9.95, 12.326], [6.008, 0.046, 12.012], [3.572, 4.061, 17.852]]}, "run_times": ["melt and quench of 2 cells with the learned potential PET-MAD, 64 runs (164 atoms): 2,024 to 5,140 s each on 4 vCPUs (AMD EPYC, Intel Xeon).", "r²SCAN relaxation, 128 runs (164 atoms): 130 to 1,020 s each on 16 vCPUs (AMD EPYC, Intel Xeon).", "HSE06 single point, 4 runs (164 atoms): 425 to 596 s each on 16 vCPUs (AMD EPYC)."]}